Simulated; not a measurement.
{"material": "amorphous Zr₁O₁.₂₂N₀.₅₂ on SiGe", "family": "amorphous insulators on silicon, germanium and other cubic channels", "design": {"channel": "SiGe", "host": "Zr", "guest": null, "share": 0.3, "nitrogen": 0.3}, "what": "one periodic stack of amorphous Zr₁O₁.₂₂N₀.₅₂ and SiGe(001), with two interfaces", "formula": "Zr45Ge44N28O64Si44", "method": "A stack is periodic, with two abrupt interfaces on SiGe(001), and has no native oxide, interlayer, hydrogen or fixed charge. The insulator has just enough extra anions to take the electrons of the faces' cut bonds. The channel is an unstrained, ordered cell of eight atoms, and not a random alloy. The insulator was melted and quenched between the faces by the learned potential PET-MAD, with every mass set to 25 u, under restraints that keep the channel whole, its back bonds free of anions, the anions apart and the film unpolarised. Then r²SCAN relaxed it for up to about eight steps at one k-point, with the channel's inner planes held, and lined up the two sides by the potentials at their atoms. The insulator's edges are medians over 6 cells of the glass alone, which PET-MAD quenched and r²SCAN relaxed. They are from PBE0 with 1/ε∞ of exact exchange, in one snapshot of PET-MAD's zero-point and 300 K vibrations. The channel's edges are HSE06's at r²SCAN's lattice, with the valence edge raised as spin–orbit coupling raises r²SCAN's. The code is our DFT code, but for the channel's lattice and spin–orbit shift and the glass's ε∞, which are VASP's.", "check_against_measurements": {"summary": "This method failed its check, against internal photoemission from one group on 12 channels and photoemission from seven groups on silicon. Between channels, a change in the insulator's conduction edge over the channel's valence edge was 0.68 eV off (root mean square), where 0.5 was allowed and predicting no change gives 0.70. A change of insulator was 0.69 eV off for electrons, against 0.64, and 0.87 for holes, against 0.92. Without silica, both were about twice as far off as predicting no change. Against internal photoemission, the conduction edges of insulators other than silica lay 0.5 eV too low on silicon, on average, and 0.5 eV too high on germanium. Barriers for holes were 0.7 eV too high on average, and Al₂O₃'s and HfO₂'s on silicon 0.9 to 2.3 eV too high. Nine of the alloy channels weren't compared, SiGe among them. The channel's gap, which the barrier for electrons subtracts, is unchecked, as are the density, the permittivity and the bonds.", "properties": {}}, "caveats": ["The potential feels no long-range field, and it sets where the ions near the interface end up, and so the interface's dipole. Melting eight pairs again in r²SCAN moved their mean barriers by up to 0.7 eV, and the standard errors leave that out.", "A stack has a gap if r²SCAN gives it over 0.3 eV at its one k-point. The others are averaged in, and the mean is unsound if they are the majority.", "By our own rule, a cell is partly crystallised if its cations' strongest Bragg peak is over half a perfect crystal's. Glassy ones have 0.15 to 0.4 of it, and some lie between.", "The hybrid's gaps of these glasses can miss those of real films by about 2 eV either way. Silica's is 9.9 eV against a measured 8.9 (Afanas'ev and Stesmans, 2000)."], "this_stack": {"electron_barrier_ev": 0.644, "hole_barrier_ev": 2.417, "r2scan_gap_at_one_k_point_ev": 0.587}, "mean_of_all_stacks": {"electron_barrier_ev": 1.036, "hole_barrier_ev": 2.025, "percent_with_a_gap": 100.0}, "partly_crystallised": false, "strongest_bragg_peak_of_the_cations": 0.414, "mean_atom_of_the_channel_faces": {"bonds_to_insulator_anions": 2.062, "bonds_to_insulator_cations": 0.0, "bonds_along_the_face": 0.0, "share_with_under_four_bonds": 0.0}, "largest_force_left_ev_angstrom": 0.032, "quench_ps": 13.8, "structure_from_learned_potential": {"lattice_angstrom": [[11.106, 0.0, 0.0], [0.0, 11.106, 0.0], [0.0, 0.0, 31.167]], "sites_fractional": [["Si", 0.0042, 0.9728, 0.4516], ["Ge", 0.2839, 0.281, 0.4469], ["Si", 0.0275, 0.5346, 0.4482], ["Ge", 0.2318, 0.7318, 0.4341], ["Si", 0.518, 0.0448, 0.4505], ["Ge", 0.7597, 0.2439, 0.4479], ["Si", 0.4972, 0.4709, 0.4697], ["Ge", 0.7881, 0.7807, 0.4427], ["Si", 0.1254, 0.382, 0.4042], ["Ge", 0.3887, 0.1393, 0.3998], ["Si", 0.119, 0.8791, 0.3967], ["Ge", 0.394, 0.6069, 0.4011], ["Si", 0.6195, 0.3871, 0.4095], ["Ge", 0.8986, 0.121, 0.4053], ["Si", 0.6165, 0.8808, 0.4055], ["Ge", 0.8881, 0.6271, 0.3995], ["Si", 0.0078, 0.2534, 0.3586], ["Ge", 0.2524, 0.0074, 0.3574], ["Si", 0.0039, 0.752, 0.3537], ["Ge", 0.2483, 0.5017, 0.3565], ["Si", 0.5138, 0.2608, 0.3572], ["Ge", 0.7517, 0.0055, 0.3598], ["Si", 0.5024, 0.7509, 0.3576], ["Ge", 0.7452, 0.503, 0.3597], ["Si", 0.1223, 0.125, 0.3118], ["Ge", 0.3778, 0.375, 0.3118], ["Si", 0.1223, 0.625, 0.3118], ["Ge", 0.3778, 0.875, 0.3118], ["Si", 0.6223, 0.125, 0.3118], ["Ge", 0.8778, 0.375, 0.3118], ["Si", 0.6223, 0.625, 0.3118], ["Ge", 0.8778, 0.875, 0.3118], ["Si", 0.0027, 0.0, 0.2673], ["Ge", 0.2472, 0.25, 0.2673], ["Si", 0.0027, 0.5, 0.2673], ["Ge", 0.2472, 0.75, 0.2673], ["Si", 0.5027, 0.0, 0.2673], ["Ge", 0.7472, 0.25, 0.2673], ["Si", 0.5027, 0.5, 0.2673], ["Ge", 0.7472, 0.75, 0.2673], ["Si", 0.1223, 0.375, 0.2227], ["Ge", 0.3778, 0.125, 0.2227], ["Si", 0.1223, 0.875, 0.2227], ["Ge", 0.3778, 0.625, 0.2227], ["Si", 0.6223, 0.375, 0.2227], ["Ge", 0.8778, 0.125, 0.2227], ["Si", 0.6223, 0.875, 0.2227], ["Ge", 0.8778, 0.625, 0.2227], ["Si", 0.0027, 0.25, 0.1782], ["Ge", 0.2472, 0.0, 0.1782], ["Si", 0.0027, 0.75, 0.1782], ["Ge", 0.2472, 0.5, 0.1782], ["Si", 0.5027, 0.25, 0.1782], ["Ge", 0.7472, 0.0, 0.1782], ["Si", 0.5027, 0.75, 0.1782], ["Ge", 0.7472, 0.5, 0.1782], ["Si", 0.1223, 0.125, 0.1336], ["Ge", 0.3778, 0.375, 0.1336], ["Si", 0.1223, 0.625, 0.1336], ["Ge", 0.3778, 0.875, 0.1336], ["Si", 0.6223, 0.125, 0.1336], ["Ge", 0.8778, 0.375, 0.1336], ["Si", 0.6223, 0.625, 0.1336], ["Ge", 0.8778, 0.875, 0.1336], ["Si", 0.002, 0.0033, 0.0883], ["Ge", 0.246, 0.2465, 0.0876], ["Si", 0.0007, 0.5045, 0.0902], ["Ge", 0.2439, 0.7509, 0.0895], ["Si", 0.5023, 0.0035, 0.0877], ["Ge", 0.746, 0.2451, 0.087], ["Si", 0.5065, 0.5002, 0.0889], ["Ge", 0.7445, 0.7478, 0.0878], ["Si", 0.1127, 0.3753, 0.047], ["Ge", 0.3768, 0.1224, 0.0405], ["Si", 0.1171, 0.8731, 0.0447], ["Ge", 0.3833, 0.6326, 0.0476], ["Si", 0.6199, 0.3725, 0.0426], ["Ge", 0.8757, 0.1192, 0.0412], ["Si", 0.621, 0.8774, 0.0436], ["Ge", 0.8773, 0.6221, 0.0441], ["Si", 0.979, 0.2695, 0.0013], ["Ge", 0.259, 0.9747, 0.9961], ["Si", 0.9843, 0.7614, 0.0009], ["Ge", 0.2639, 0.4887, 0.0083], ["Si", 0.4814, 0.2685, 0.9974], ["Ge", 0.7681, 0.9675, 0.9944], ["Si", 0.4889, 0.7647, 0.0006], ["Ge", 0.7752, 0.4689, 0.9991], ["O", 0.0051, 0.7742, 0.8975], ["N", 0.8729, 0.3509, 0.9754], ["O", 0.0069, 0.548, 0.6746], ["O", 0.6634, 0.046, 0.8424], ["O", 0.2164, 0.0832, 0.5767], ["N", 0.7414, 0.9722, 0.557], ["O", 0.2523, 0.525, 0.876], ["Zr", 0.8574, 0.8316, 0.5357], ["N", 0.7003, 0.8437, 0.7709], ["Zr", 0.8838, 0.8865, 0.7792], ["O", 0.1978, 0.2748, 0.8058], ["Zr", 0.1136, 0.6262, 0.9096], ["Zr", 0.6163, 0.8714, 0.5893], ["O", 0.1664, 0.9996, 0.7472], ["O", 0.7408, 0.736, 0.5812], ["N", 0.2643, 0.2033, 0.4988], ["Zr", 0.6215, 0.6797, 0.7586], ["N", 0.4556, 0.212, 0.6881], ["O", 0.5625, 0.681, 0.9676], ["Zr", 0.3326, 0.3281, 0.6578], ["N", 0.1186, 0.646, 0.4664], ["Zr", 0.1015, 0.7051, 0.6699], ["Zr", 0.6496, 0.6117, 0.5372], ["O", 0.6381, 0.4268, 0.6436], ["O", 0.4629, 0.7508, 0.63], ["O", 0.1969, 0.9052, 0.6698], ["Zr", 0.0684, 0.3652, 0.6928], ["N", 0.1578, 0.2794, 0.644], ["Zr", 0.8532, 0.3853, 0.9062], ["Zr", 0.3287, 0.8775, 0.6226], ["N", 0.6454, 0.222, 0.5889], ["O", 0.4178, 0.1082, 0.7854], ["O", 0.428, 0.9372, 0.698], ["N", 0.356, 0.415, 0.4742], ["O", 0.9089, 0.296, 0.6006], ["O", 0.5341, 0.7791, 0.541], ["Zr", 0.0816, 0.1934, 0.5949], ["Zr", 0.0821, 0.8978, 0.8585], ["Zr", 0.0846, 0.6392, 0.7779], ["Zr", 0.568, 0.9693, 0.7921], ["Zr", 0.3582, 0.8999, 0.9071], ["O", 0.7373, 0.5147, 0.9448], ["O", 0.0154, 0.4793, 0.9094], ["N", 0.8071, 0.2427, 0.5058], ["O", 0.2752, 0.8539, 0.5641], ["Zr", 0.5535, 0.3828, 0.578], ["N", 0.2372, 0.3986, 0.7133], ["Zr", 0.386, 0.6959, 0.8313], ["Zr", 0.2602, 0.3764, 0.5332], ["O", 0.6831, 0.2838, 0.7735], ["Zr", 0.5505, 0.0576, 0.6717], ["N", 0.8781, 0.8488, 0.9766], ["N", 0.2062, 0.7042, 0.725], ["O", 0.0137, 0.7727, 0.5551], ["N", 0.2456, 0.5643, 0.5473], ["O", 0.4857, 0.656, 0.7171], ["Zr", 0.1695, 0.7211, 0.5274], ["Zr", 0.4652, 0.8069, 0.4827], ["Zr", 0.6798, 0.1287, 0.5333], ["O", 0.4901, 0.2916, 0.8376], ["N", 0.9159, 0.1054, 0.7931], ["O", 0.5415, 0.6042, 0.816], ["O", 0.7601, 0.7131, 0.4964], ["Zr", 0.3449, 0.1835, 0.8408], ["N", 0.4632, 0.996, 0.4985], ["Zr", 0.2637, 0.027, 0.517], ["N", 0.2508, 0.2806, 0.8909], ["Zr", 0.1189, 0.3938, 0.851], ["N", 0.8879, 0.889, 0.4711], ["O", 0.5286, 0.6149, 0.4823], ["O", 0.0625, 0.5731, 0.8374], ["Zr", 0.824, 0.1743, 0.7343], ["O", 0.0603, 0.8211, 0.8014], ["Zr", 0.3523, 0.5824, 0.5982], ["O", 0.3921, 0.8575, 0.9748], ["O", 0.9681, 0.829, 0.6606], ["Zr", 0.7601, 0.2914, 0.6362], ["Zr", 0.351, 0.4222, 0.9156], ["Zr", 0.8666, 0.1177, 0.8559], ["O", 0.9539, 0.477, 0.4885], ["O", 0.7613, 0.477, 0.5599], ["N", 0.7086, 0.9947, 0.938], ["O", 0.7515, 0.2273, 0.8921], ["O", 0.5293, 0.2171, 0.9516], ["O", 0.9819, 0.0282, 0.899], ["Zr", 0.8976, 0.3758, 0.5371], ["Zr", 0.0391, 0.0082, 0.684], ["O", 0.8477, 0.3594, 0.6989], ["Zr", 0.8032, 0.8284, 0.6863], ["O", 0.4371, 0.0481, 0.8808], ["O", 0.5698, 0.4201, 0.5142], ["O", 0.074, 0.2059, 0.9688], ["O", 0.4775, 0.9925, 0.6138], ["Zr", 0.6183, 0.4258, 0.8153], ["N", 0.5366, 0.5696, 0.5883], ["N", 0.9883, 0.2661, 0.8712], ["O", 0.2494, 0.5387, 0.9539], ["O", 0.0839, 0.3302, 0.5481], ["O", 0.9885, 0.0728, 0.6306], ["O", 0.7291, 0.5321, 0.771], ["O", 0.0926, 0.0042, 0.4917], ["N", 0.3695, 0.3754, 0.5897], ["O", 0.4756, 0.4196, 0.7598], ["O", 0.5025, 0.4851, 0.8943], ["Zr", 0.8537, 0.5356, 0.7213], ["O", 0.6332, 0.1321, 0.4646], ["O", 0.7344, 0.4613, 0.8624], ["O", 0.1874, 0.053, 0.8489], ["N", 0.4206, 0.8353, 0.7906], ["O", 0.23, 0.6987, 0.6276], ["O", 0.2381, 0.7917, 0.8731], ["O", 0.8795, 0.9188, 0.8451], ["O", 0.7251, 0.1556, 0.6769], ["Zr", 0.611, 0.1142, 0.9039], ["O", 0.3968, 0.5116, 0.6632], ["Zr", 0.8365, 0.8625, 0.9096], ["Zr", 0.6158, 0.6197, 0.9099], ["Zr", 0.2975, 0.8726, 0.7343], ["Zr", 0.1238, 0.1479, 0.9119], ["O", 0.3779, 0.3732, 0.9842], ["N", 0.0148, 0.1929, 0.7202], ["Zr", 0.5092, 0.2378, 0.7505], ["Zr", 0.3433, 0.5353, 0.7332], ["O", 0.9256, 0.7188, 0.7437], ["O", 0.7346, 0.7361, 0.8889], ["O", 0.6739, 0.9086, 0.6537], ["O", 0.6153, 0.0726, 0.7411], ["O", 0.0054, 0.4856, 0.7566], ["N", 0.7208, 0.657, 0.6947], ["O", 0.4673, 0.7526, 0.889], ["N", 0.8786, 0.9777, 0.7204], ["Zr", 0.0924, 0.1436, 0.7762], ["N", 0.2263, 0.9996, 0.9395], ["Zr", 0.5692, 0.6013, 0.6561], ["O", 0.2759, 0.5904, 0.793], ["N", 0.2866, 0.8187, 0.4835], ["O", 0.0731, 0.6828, 0.9707]]}, "structure_after_r2scan": {"lattice_angstrom": [[11.106, 0.0, 0.0], [0.0, 11.106, 0.0], [0.0, 0.0, 31.167]], "sites_fractional": [["Si", 0.002, 0.9637, 0.4491], ["Ge", 0.284, 0.2744, 0.4444], ["Si", 0.0278, 0.5262, 0.4475], ["Ge", 0.2326, 0.7241, 0.4347], ["Si", 0.5188, 0.0341, 0.4479], ["Ge", 0.758, 0.2339, 0.4459], ["Si", 0.495, 0.4654, 0.4674], ["Ge", 0.784, 0.7747, 0.4408], ["Si", 0.1266, 0.3767, 0.4036], ["Ge", 0.3891, 0.1333, 0.3984], ["Si", 0.1214, 0.8697, 0.3965], ["Ge", 0.3957, 0.6034, 0.401], ["Si", 0.6216, 0.3801, 0.4098], ["Ge", 0.8994, 0.1165, 0.4039], ["Si", 0.6161, 0.8733, 0.4036], ["Ge", 0.8879, 0.6226, 0.3994], ["Si", 0.0068, 0.2522, 0.3575], ["Ge", 0.2499, 0.0032, 0.3567], ["Si", 0.0018, 0.7489, 0.3532], ["Ge", 0.2473, 0.5006, 0.3563], ["Si", 0.5129, 0.2586, 0.3565], ["Ge", 0.7505, 0.0026, 0.3589], ["Si", 0.4989, 0.7472, 0.3565], ["Ge", 0.7441, 0.4999, 0.3592], ["Si", 0.1223, 0.125, 0.3118], ["Ge", 0.3778, 0.375, 0.3118], ["Si", 0.1223, 0.625, 0.3118], ["Ge", 0.3778, 0.875, 0.3118], ["Si", 0.6223, 0.125, 0.3118], ["Ge", 0.8778, 0.375, 0.3118], ["Si", 0.6223, 0.625, 0.3118], ["Ge", 0.8778, 0.875, 0.3118], ["Si", 0.0027, 0.0, 0.2673], ["Ge", 0.2472, 0.25, 0.2673], ["Si", 0.0027, 0.5, 0.2673], ["Ge", 0.2472, 0.75, 0.2673], ["Si", 0.5027, 0.0, 0.2673], ["Ge", 0.7472, 0.25, 0.2673], ["Si", 0.5027, 0.5, 0.2673], ["Ge", 0.7472, 0.75, 0.2673], ["Si", 0.1223, 0.375, 0.2227], ["Ge", 0.3778, 0.125, 0.2227], ["Si", 0.1223, 0.875, 0.2227], ["Ge", 0.3778, 0.625, 0.2227], ["Si", 0.6223, 0.375, 0.2227], ["Ge", 0.8778, 0.125, 0.2227], ["Si", 0.6223, 0.875, 0.2227], ["Ge", 0.8778, 0.625, 0.2227], ["Si", 0.0027, 0.25, 0.1782], ["Ge", 0.2472, 0.0, 0.1782], ["Si", 0.0027, 0.75, 0.1782], ["Ge", 0.2472, 0.5, 0.1782], ["Si", 0.5027, 0.25, 0.1782], ["Ge", 0.7472, 0.0, 0.1782], ["Si", 0.5027, 0.75, 0.1782], ["Ge", 0.7472, 0.5, 0.1782], ["Si", 0.1223, 0.125, 0.1336], ["Ge", 0.3778, 0.375, 0.1336], ["Si", 0.1223, 0.625, 0.1336], ["Ge", 0.3778, 0.875, 0.1336], ["Si", 0.6223, 0.125, 0.1336], ["Ge", 0.8778, 0.375, 0.1336], ["Si", 0.6223, 0.625, 0.1336], ["Ge", 0.8778, 0.875, 0.1336], ["Si", 0.003, 0.0009, 0.0884], ["Ge", 0.2476, 0.2446, 0.0877], ["Si", 0.0016, 0.5026, 0.0903], ["Ge", 0.2454, 0.7495, 0.0897], ["Si", 0.5033, 0.0008, 0.0875], ["Ge", 0.7467, 0.2433, 0.0873], ["Si", 0.5062, 0.4983, 0.089], ["Ge", 0.7462, 0.7459, 0.088], ["Si", 0.1128, 0.3716, 0.0468], ["Ge", 0.376, 0.1177, 0.0396], ["Si", 0.1154, 0.8672, 0.0443], ["Ge", 0.3812, 0.6277, 0.047], ["Si", 0.6188, 0.3681, 0.0423], ["Ge", 0.8751, 0.1152, 0.0412], ["Si", 0.6222, 0.8736, 0.0431], ["Ge", 0.8761, 0.6176, 0.0437], ["Si", 0.9797, 0.2641, 0.0019], ["Ge", 0.2539, 0.9709, 0.9957], ["Si", 0.9835, 0.7551, 0.0004], ["Ge", 0.2622, 0.4837, 0.0079], ["Si", 0.4802, 0.2635, 0.9971], ["Ge", 0.7682, 0.9631, 0.9933], ["Si", 0.4916, 0.7567, 0.001], ["Ge", 0.7754, 0.4608, 0.9997], ["O", 1.0, 0.7598, 0.8974], ["N", 0.8729, 0.3436, 0.9752], ["O", 0.007, 0.5293, 0.6769], ["O", 0.66, 0.0325, 0.8423], ["O", 0.2092, 0.0802, 0.5736], ["N", 0.7394, 0.9589, 0.5553], ["O", 0.2571, 0.5148, 0.8758], ["Zr", 0.8571, 0.8206, 0.5333], ["N", 0.6988, 0.8251, 0.7716], ["Zr", 0.8817, 0.8723, 0.7816], ["O", 0.1989, 0.262, 0.8063], ["Zr", 0.113, 0.614, 0.9101], ["Zr", 0.622, 0.8576, 0.5906], ["O", 0.1651, 0.985, 0.7477], ["O", 0.7447, 0.7243, 0.5785], ["N", 0.261, 0.1934, 0.4953], ["Zr", 0.6231, 0.6576, 0.7608], ["N", 0.4571, 0.1912, 0.6877], ["O", 0.5641, 0.6733, 0.9675], ["Zr", 0.334, 0.3095, 0.6579], ["N", 0.1204, 0.6356, 0.4664], ["Zr", 0.1011, 0.6872, 0.6719], ["Zr", 0.6489, 0.6001, 0.5366], ["O", 0.6406, 0.4063, 0.6428], ["O", 0.4623, 0.725, 0.6324], ["O", 0.1926, 0.8822, 0.6712], ["Zr", 0.0702, 0.3485, 0.6951], ["N", 0.1566, 0.2697, 0.6443], ["Zr", 0.8525, 0.376, 0.9071], ["Zr", 0.3312, 0.8528, 0.6263], ["N", 0.6449, 0.2051, 0.5868], ["O", 0.414, 0.0951, 0.7873], ["O", 0.4211, 0.9129, 0.6981], ["N", 0.3559, 0.4045, 0.4731], ["O", 0.9037, 0.2775, 0.5987], ["O", 0.5313, 0.7685, 0.5435], ["Zr", 0.0765, 0.1831, 0.5962], ["Zr", 0.0812, 0.8843, 0.861], ["Zr", 0.0821, 0.6264, 0.7798], ["Zr", 0.5651, 0.9484, 0.7945], ["Zr", 0.3606, 0.8817, 0.9094], ["O", 0.7382, 0.5057, 0.945], ["O", 0.0167, 0.4641, 0.9086], ["N", 0.8048, 0.2285, 0.5036], ["O", 0.2738, 0.8394, 0.5675], ["Zr", 0.5561, 0.3689, 0.5763], ["N", 0.2414, 0.378, 0.7135], ["Zr", 0.3822, 0.6717, 0.8342], ["Zr", 0.2595, 0.3642, 0.5325], ["O", 0.6795, 0.2623, 0.7754], ["Zr", 0.5496, 0.032, 0.6745], ["N", 0.8767, 0.842, 0.9759], ["N", 0.2053, 0.6867, 0.7273], ["O", 0.0134, 0.7615, 0.5526], ["N", 0.2507, 0.5518, 0.5469], ["O", 0.488, 0.6274, 0.7197], ["Zr", 0.1721, 0.7102, 0.5284], ["Zr", 0.4638, 0.7995, 0.4858], ["Zr", 0.6765, 0.113, 0.5307], ["O", 0.4956, 0.2659, 0.8469], ["N", 0.9141, 0.0883, 0.7942], ["O", 0.5363, 0.5829, 0.8154], ["O", 0.7542, 0.7056, 0.4942], ["Zr", 0.3436, 0.1658, 0.8434], ["N", 0.4661, 0.9892, 0.4966], ["Zr", 0.2595, 0.022, 0.5154], ["N", 0.247, 0.2706, 0.891], ["Zr", 0.1199, 0.3809, 0.8516], ["N", 0.8838, 0.8828, 0.4686], ["O", 0.5273, 0.6089, 0.4817], ["O", 0.0645, 0.5626, 0.8391], ["Zr", 0.8262, 0.158, 0.7355], ["O", 0.0592, 0.8092, 0.8032], ["Zr", 0.3545, 0.5638, 0.5992], ["O", 0.395, 0.8484, 0.9747], ["O", 0.9653, 0.8101, 0.663], ["Zr", 0.7561, 0.2671, 0.6358], ["Zr", 0.3535, 0.4093, 0.9156], ["Zr", 0.864, 0.1053, 0.8569], ["O", 0.9518, 0.4628, 0.4861], ["O", 0.7628, 0.4661, 0.5567], ["N", 0.7103, 0.9916, 0.9359], ["O", 0.7477, 0.2222, 0.8891], ["O", 0.5241, 0.2156, 0.9499], ["O", 0.981, 0.0156, 0.8999], ["Zr", 0.8967, 0.3613, 0.5355], ["Zr", 0.0393, 0.9897, 0.6866], ["O", 0.8483, 0.3399, 0.7005], ["Zr", 0.8029, 0.8084, 0.6903], ["O", 0.4353, 0.0299, 0.8815], ["O", 0.5682, 0.4137, 0.5128], ["O", 0.0727, 0.1991, 0.9687], ["O", 0.4787, 0.9695, 0.616], ["Zr", 0.6151, 0.4049, 0.8195], ["N", 0.5408, 0.5535, 0.589], ["N", 0.988, 0.2521, 0.8702], ["O", 0.2473, 0.5274, 0.9528], ["O", 0.083, 0.3173, 0.5477], ["O", 0.9915, 0.0591, 0.6335], ["O", 0.7276, 0.5084, 0.7731], ["O", 0.0906, 0.9967, 0.4888], ["N", 0.3708, 0.3615, 0.5889], ["O", 0.4703, 0.3935, 0.7651], ["O", 0.5015, 0.4782, 0.8918], ["Zr", 0.8528, 0.5134, 0.7243], ["O", 0.634, 0.1217, 0.4608], ["O", 0.7345, 0.4557, 0.8635], ["O", 0.1821, 0.0419, 0.8473], ["N", 0.4164, 0.8146, 0.7924], ["O", 0.2279, 0.6747, 0.6294], ["O", 0.2358, 0.7773, 0.8753], ["O", 0.8768, 0.9072, 0.8465], ["O", 0.723, 0.1362, 0.6786], ["Zr", 0.6061, 0.1108, 0.9023], ["O", 0.3989, 0.4889, 0.6644], ["Zr", 0.8324, 0.8518, 0.9103], ["Zr", 0.6177, 0.6082, 0.9104], ["Zr", 0.2947, 0.8541, 0.7377], ["Zr", 0.1197, 0.1377, 0.913], ["O", 0.3765, 0.3679, 0.9839], ["N", 0.0161, 0.176, 0.7224], ["Zr", 0.5078, 0.2172, 0.7507], ["Zr", 0.3445, 0.5128, 0.7364], ["O", 0.923, 0.7018, 0.7462], ["O", 0.729, 0.7278, 0.8874], ["O", 0.6782, 0.8885, 0.6551], ["O", 0.6062, 0.0477, 0.742], ["O", 0.008, 0.4685, 0.7589], ["N", 0.7215, 0.635, 0.6967], ["O", 0.4668, 0.7376, 0.8888], ["N", 0.8771, 0.9618, 0.7223], ["Zr", 0.0937, 0.1271, 0.7795], ["N", 0.224, 0.9886, 0.9383], ["Zr", 0.5698, 0.5777, 0.6577], ["O", 0.2723, 0.5691, 0.794], ["N", 0.2854, 0.8109, 0.4843], ["O", 0.0715, 0.6748, 0.9702]]}, "definitions": "The barrier for holes is the channel's valence edge less the insulator's, and that for electrons is the insulator's conduction edge less the channel's. By our own rule, the glass's valence edge passes over one filled level for every 20 anions, which in oxides usually puts it 0.2 to 0.7 eV under the highest, and with nitrogen can put it further. Its conduction edge passes over up to as many empty levels that are spread over fewer than ten atoms.", "run_times": ["r²SCAN and HSE06 on the channel's crystal in our DFT code (8 atoms): 40 s on 16 vCPUs (AMD EPYC).", "melt, quench and vibrations of the glass with PET-MAD, 6 runs (104 atoms): 971 to 1,063 s each on 4 vCPUs (Intel Xeon).", "r²SCAN relaxation of the glass in our DFT code, 6 runs (104 atoms): 170 to 737 s each on 16 vCPUs (AMD EPYC, Intel Xeon).", "levels of the glass in our DFT code, once with HSE06 and twice with dielectric-dependent PBE0, 6 runs (104 atoms): 196 to 288 s each on 16 vCPUs (AMD EPYC).", "melt and quench of the insulator on the channel with PET-MAD, 10 runs (225 atoms): 432 to 1,159 s each on 16 vCPUs (AMD EPYC, Intel Xeon).", "r²SCAN relaxation of the stack in our DFT code, 10 runs (225 atoms): 175 to 438 s each on 16 vCPUs (AMD EPYC, Intel Xeon)."]}